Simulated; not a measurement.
{"formula": "TlPaOS2", "space_group": "P4/mmm", "property": "relaxed structure and formation energy", "method": {"name": "r²SCAN", "program": "dft", "known_error": "On compounds of Pa to Cm in our tests, with or without rVV10, it missed over 50 measured formation enthalpies by 0.07 to 0.08 eV per atom and 147 volumes by 2.2% on average. Its competing phases and elements may have used any of our builds. Put on one zero, their energies agreed within 0.13 meV per atom in nine of ten, but about one magnetic run in fifty ended in another state."}, "notes": ["A learned potential took the relaxation's first steps, and DFT finished it. No distortion of lower symmetry was looked for, except any that an order of spins or orbitals brings, so the crystal may be unstable against one.", "The values with spin–orbit coupling rest on a further run, with no atom moved. All the others leave it out. With Pa to Cm we haven't tested the coupling's effect on the formation energy against measurement, and it can differ much between functionals and between programs.", "The hull is built from a list of measured and predicted phases of these elements, in the same method. Most of those were relaxed by a learned potential and then loosely by DFT, which in a few left the potential's cell as it was.", "In our tests the cohesive energies of Th to Cm missed by up to 1 eV per atom.", "Without spin–orbit coupling, which lowers free atoms of Tl, Pb, Bi and Po, the cohesive energy is too high.", "Our list of phases has no other structure of this formula, so none was compared.", "Few compounds of Pa have been made, so a missing competing phase is likelier than usual.", "Protactinium has no stable isotope, so this crystal is radioactive.", "The gap in r²SCAN is typically 20 to 30% too narrow, by our tests.", "With spin–orbit coupling a gap in r²SCAN is usually too narrow, so it needn't be nearer the real one than the gap without."], "structure": {"cell": {"a": 5.363, "c": 4.183}, "sites": [["Tl", "1a", 0, 0, 0], ["Pa", "1d", 0.5, 0.5, 0.5], ["O", "1c", 0.5, 0.5, 0], ["S", "2e", 0, 0.5, 0.5]], "relaxed_in": "r²SCAN", "before_relaxation": {"source": "a calculated one from the Alexandria database", "space_group": "P4/mmm", "cell": {"a": 5.379, "c": 4.213}, "sites": [["Tl", "1a", 0, 0, 0], ["Pa", "1d", 0.5, 0.5, 0.5], ["O", "1c", 0.5, 0.5, 0], ["S", "2e", 0, 0.5, 0.5]]}}, "values": {"formation_energy_eV_per_atom": -2.007, "energy_above_hull_meV_per_atom": 0, "cohesive_energy_eV_per_atom": 5.45, "band_gap_eV": 1.62, "gap_is_direct": false, "least_direct_gap_eV": 1.64, "density_g_per_cm3": 7.12, "volume_Å3_per_atom": 24.06, "magnetic_order": "none", "formation_energy_with_spin_orbit_eV_per_atom": -1.988, "band_gap_with_spin_orbit_eV": 1.34, "least_direct_gap_with_spin_orbit_eV": 1.36, "dimensions_of_bonding": 3, "is_polar": false, "nearest_neighbours_Å": {"Pa–O": 2.09, "Pa–S": 2.68, "Tl–S": 3.4}, "neighbours": {"Tl": "8 S at 3.40 Å [TlS₈ cube]", "Pa": "2 O at 2.09 Å (180° apart) and 4 S at 2.68 Å [PaO₂S₄ octahedron]", "O": "2 Pa at 2.09 Å (180° apart)", "S": "2 Pa at 2.68 Å (180° apart) and 4 Tl at 3.40 Å"}, "shortest_distances_of_other_pairs_Å": {"Tl–O": 3.79}, "lowest_mixture_of_other_formulas": [{"formula": "Tl3PaS4", "space_group": "Cmmm", "share_of_atoms": 0.4, "formation_energy_eV_per_atom": -1.062, "structure_is_from": "OQMD"}, {"formula": "Pa2O4S", "space_group": "Cmmm", "share_of_atoms": 0.35, "formation_energy_eV_per_atom": -3.461, "structure_is_from": "our own calculations"}, {"formula": "TlPaS3", "space_group": "R-3", "share_of_atoms": 0.25, "formation_energy_eV_per_atom": -1.431, "structure_is_from": "OQMD"}], "energy_above_that_mixture_meV_per_atom": -13}, "notes_on_the_results": {"notes": ["Through its 8 S, Tl shares faces with 2 Tl, edges with 4 Tl and 8 Pa, and corners with 8 Tl. Through its 2 O and 4 S, Pa shares edges with 8 Tl, and corners with 6 Pa (Pa–O/S–Pa 180°).", "The formation energy is relative to hcp Tl, tetragonal Pa, O₂ molecules and orthorhombic S₈.", "The relaxed crystal is itself among the listed phases, one from Alexandria.", "No moments survive from a start with parallel spins.", "The band gap is indirect, from A to M. The least direct gap lies at M."]}, "run_times": {"relaxation_and_ground_state": ["The learned potential PET-MAD, first guess at the structure, which DFT may not use (5 atoms): 10 s on 4 vCPUs (AMD EPYC).", "r²SCAN single point, 2 runs (5 atoms): 5 s (48 k-points) and 9 s (72 k-points, spin-polarised) on 4 vCPUs (Intel Xeon).", "r²SCAN relaxation, 2 runs (5 atoms): 7 s (72 k-points, 5 steps) and 10 s (300 k-points, 3 steps) on 4 vCPUs (Intel Xeon).", "r²SCAN single point with band energies, 2 runs (5 atoms, 72 k-points): 6 s (bands at 6 k-points) and 8 s (bands at 60 k-points) on 4 vCPUs (Intel Xeon).", "r²SCAN+SOC single point with band energies (5 atoms, 48 k-points, bands at 8 k-points): 9 s on 4 vCPUs (Intel Xeon).", "r²SCAN+SOC single point with band energies (5 atoms, 48 k-points, with a search for the band edges over many further k-points): 6 s on 16 vCPUs (Intel Xeon).", "Together these used 5.9 vCPU-minutes."]}}